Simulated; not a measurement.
{"formula": "LaIr4Ga6", "space_group": "P-6m2", "property": "orbital make-up of the electronic states", "method": {"name": "r²SCAN, with Löwdin's projections of the states", "program": "our DFT code", "known_error": "In our tests on 61 crystals, our DFT code and VASP agreed within 0.05 eV on a centre and 1 point on a share nine times in ten, but another choice of orbitals often changes a share by 10 to 60% of itself, and typically moves a centre by 0.1 eV, or by 0.3 for an early metal's d and 0.7 for a metal's p."}, "notes": ["Our DFT code projects the states on free atoms' orbitals, made orthogonal by Löwdin's method, and our own script averages over energy, so counts and shares are approximate.", "A shell's centre is the mean energy of the middle 80% of its filled states, over all its element's atoms, and its marks are the means around their 10% and 90% points. Its count includes its share of the bonds, so a formally empty shell has one too.", "Energies are from the Fermi level, and states are counted down to −12 eV, or −17 for La 5d, Ga 4s and Ga 4p. A shell may have gaps between its marks, so its centre is a mean and needn't be a level. Weight in a distant band can pull a mark far out, and the centre too.", "Densities of states are of both spins, and are converged to about 5%, except beside narrow peaks and in dips. Those at the Fermi level are averaged over about 0.1 eV, so beside a steep edge they take in its tail.", "The rest of the states lies in shells that aren't named, such as most elements' outer s, or in no orbital, as between the atoms. Most metals' empty p shells aren't projected on, so their neighbours' counts and shares take in part of that weight.", "The d shell of La is wide enough to take in part of the neighbours' states, so its weight in the filled states and at the Fermi level can be too high.", "The f shell of La is empty in the free atom, so its count is mixed in from other states, and its weight in the filled states and at the Fermi level depends much on the projection.", "These states are calculated without spin–orbit coupling, which would split Ir 5d."], "structure": {"cell": {"a": 7.346, "c": 3.953}, "sites": [["La", "1a", 0, 0, 0], ["Ir", "1c", "1/3", "2/3", 0], ["Ir", "3k", 0.7953, 0.2047, 0.5], ["Ga", "3j", 0.5327, 0.4673, 0], ["Ga", "3k", 0.1964, 0.8036, 0.5]], "relaxed_in": "r²SCAN", "starting_structure": "a calculated one from the Alexandria database"}, "values": {"filled_shells": {"La 5d": {"electrons_per_atom": 2.1, "centre_eV": -2.84, "lower_mark_eV": -7.1, "upper_mark_eV": -0.5}, "La 4f": {"electrons_per_atom": 0.2, "centre_eV": -1.7, "lower_mark_eV": -4.6, "upper_mark_eV": -0.3}, "Ir 5d": {"electrons_per_atom": 8.1, "centre_eV": -2.73, "lower_mark_eV": -5.1, "upper_mark_eV": -1.1}, "Ga 4s": {"electrons_per_atom": 1.1, "centre_eV": -6.84, "lower_mark_eV": -9.9, "upper_mark_eV": -2.4}, "Ga 4p": {"electrons_per_atom": 2.0, "centre_eV": -4.08, "lower_mark_eV": -8.7, "upper_mark_eV": -0.8}}, "states_at_the_fermi_level_per_eV_per_atom": 0.39, "mean_states_per_eV_per_atom_in_ranges_from_the_fermi_level": {"−1.5 to 0 eV": 0.59, "−0.3 to 0 eV": 0.39, "0 to 0.3 eV": 0.41, "0 to 1.5 eV": 0.36}, "shares_at_the_fermi_level_percent": {"Ga 4p": 38, "Ir 5d": 37, "La 5d": 10, "Ga 4s": 6, "La 4f": 2, "the rest": 7}, "states_at_the_fermi_level_per_eV_per_atom_of_its_element": {"La 5d": 0.44, "La 4f": 0.077, "Ir 5d": 0.4, "Ga 4s": 0.043, "Ga 4p": 0.27}}, "ground_state": {"method": "r²SCAN", "program": "our DFT code", "energy_above_hull_meV_per_atom": 34, "magnetic_order": "none"}, "notes_on_the_results": {"notes": ["Within 1.5 eV of the Fermi level the density of states, per eV and atom and averaged over about 0.1 eV, is highest (1.16) at the lower end of that range. Within 1.5 eV of the Fermi level it is lowest (0.23) at the upper end of that range."]}, "run_times": {"this_property": ["Our DFT code, r²SCAN single point with density of states (11 atoms, 324 k-points, 2,057-point k-mesh for the density of states): 27 s on 16 vCPUs (AMD EPYC)."]}}